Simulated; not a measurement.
{"case": "Te in place of Ge or Si at the interface of C49-TiSi₂(010) on Si₀.₅Ge₀.₅(001)", "method": "The results below are calculated by density functional theory, and not measured. Each follows the name of its functional. The learned potential PET-MAD relaxed 333 starting structures. From its lowest, undistorted sites and displacements of the best, r²SCAN in our DFT code (PAW, 500 eV, Gaussian smearing of 0.1 eV) relaxed 25 to 0.02 eV/Å on a shifted 3×3 k-mesh, and gave the listed sites' values on 5×5. The slab has a dipole correction. Its two ends are held, at the distance that PET-MAD's relaxation or else the clean cell gave, unless r²SCAN's stress across it was over 0.3 GPa and so reset that. HSE06, also in our DFT code, ran on the whole cell at r²SCAN's structures. Its value is its difference from r²SCAN on 3×3, added to r²SCAN's. Taking that on 2×2 instead moves the energies and shifts that are given by up to 0.04 eV. For 4 of HSE06's sites our DFT code warned that a state with a gap or unpaired electrons might lie lower, which wasn't pursued. Band edges are the bulk crystal's in the same functional, placed in the cell by the potential at its atoms. For the lower density, only each region's lowest site, and any undistorted rival of a distorted one, were relaxed again by r²SCAN in a wider cell, with spin where they had it and values on 3×3. The meshes leave a change of under about 0.03 eV between the densities unresolved. A site has spin only where a moment is given. Nothing has spin–orbit coupling.", "check_against_measurements": "This method failed its check against measurements: r²SCAN missed 14 segregation and partition energies at silicides and germanides by 0.46 eV (root mean square), against 0.28 eV for guessing zero, though nearly all of those rest on one study each and about half weren't at equilibrium. Its shifts at the lowest site missed 22 measured changes in the effective barrier, mostly at unknown densities of dopant, by 0.26 eV, against 0.29 eV for guessing no change, and had the right sign for only 11 of the 15 that were 0.1 eV or more. No measurement tested the segregation energy from the semiconductor's interior, which site is lowest, the barriers themselves, or any value in HSE06 or at the lower density.", "numerical_checks": "In 24 cases at contacts, r²SCAN single points in VASP came within 0.08 eV of our DFT code's for one segregation energy each and any shift, and a finer k-mesh moved those by up to 0.04 eV. A longer search found no lower site for that energy but for a form of Se in Si that only a dense sheet can take. A slab thinner by a fifth moved four dopants' energies at one contact by up to 0.07 eV from the semiconductor's interior and 0.13 eV from the metal's.", "limits": "This is one ordered interface at 0 K, with one dopant atom in each cell. It has no steps, dislocations, vacancies, clusters or second phases, which can dominate a real sample, and nothing tests whether so much of the dopant would dissolve.", "interface": "Calculated figures here are r²SCAN's, unless another method is named. C49-TiSi₂ (space group Cmcm, with a = 3.53, b = 13.52 and c = 3.57 Å before straining) is laid with its (010) face on Si₀.₅Ge₀.₅(001), and its [1 0 1] direction along the semiconductor's [2 1 0]. The semiconductor has r²SCAN's own lattice, and the contact is strained to fit it, by −1.0% both along that direction and across it, with a shear strain of 0.5%. That leaves it under a mean compression of 2.8 GPa, which a relaxed film lacks. That stress raises a dopant's energy inside the contact by about 0.09 eV for each 5 Å³ that it adds, and does the opposite for one that shrinks the crystal. This orientation was picked because it fits a small cell, and needn't be the one in which a real film grows. The SiGe is an ordered stand-in for the random alloy, in which every atom has two Si and two Ge neighbours. The Si₀.₅Ge₀.₅ ends in a plane of 2 Si and 2 Ge, with 1 bond between those atoms. The next plane has 5 Si, and the one over it 5 Ti. The bonds from the semiconductor to the contact, up to 1.2 times the sum of the covalent radii, are 3 Ge–Si of 2.45 to 2.68 Å, 2 Si–Si of 2.37 to 2.39 Å, 2 Si–Ti of 2.64 to 2.83 Å and 2 Ge–Ti of 2.68 to 2.81 Å. The slab has 29 Å of the semiconductor under 17 Å of the contact. The contact's far face is held on the strained crystal's sites, and is bare. Hydrogen closes every bond of the semiconductor's far face. The learned potential PET-MAD searched over where each crystal ends and how the two lie, with single atoms of Ti and Si added or removed, and r²SCAN relaxed 10 of its lowest structures. The lowest of those was taken. Short anneals with that potential then found no lower arrangement of the same atoms, and in r²SCAN another is only 0.16 eV higher. The search may have missed a lower structure, and kept only abrupt ones, so any mixing or further reaction of the two crystals is left out. The structure wasn't compared with a measured one.", "definitions": "The segregation energy is that of the cell with Te on the lowest site found at the interface, less that with it on the lowest found in one side's interior, both in place of Ge or Si. It is negative where the dopant prefers the interface, which reaches from about 4.0 Å under the boundary to 4.6 Å over it. The boundary is the height at which Si₀.₅Ge₀.₅, below, meets C49-TiSi₂. The energies in sites count from that lowest site at the interface. Every cell is neutral and has one dopant, so in an interior too the dopants form a sheet. Its carriers can pass to the other side, 1 to 2 nm away, so that reference isn't a bulk crystal's at a set Fermi level. The shift is the doped cell's barrier for electrons less the clean cell's, from the electrostatic potential at the deep atoms of each side, so that it includes any band bending in the first 1 to 2 nm. The barrier for holes changes by as much the other way. A barrier lies between the Fermi level and a band edge of bulk Si₀.₅Ge₀.₅, and is negative where the Fermi level is in that band. Te was also tried in place of Ti or as an interstitial, with DFT only where the potential put that near the lowest. Sites that replace different atoms are compared at the chemical potentials that the crystals Si, Ge and TiSi₂ set.", "warnings": ["Some of these results are doubtful; see the notes after them."], "dopant_density_in_1e14_per_cm2": 1.62, "segregation_energy_eV": {"from the interior of Si₀.₅Ge₀.₅": {"r2SCAN": -2.75, "HSE06": -2.76}, "from the interior of C49-TiSi₂": {"r2SCAN": null, "HSE06": null}}, "electron_barrier_shift_eV": {"r2SCAN": null, "HSE06": null}, "lowest_site_at_the_interface": {"relaxed_in": "r2SCAN", "place": "the first atomic layer of C49-TiSi₂", "sort": "in place of Si", "height_over_the_boundary_A": 0.3, "neighbours": "4 Ti at 2.82 to 2.86 Å", "replaces_atom": 118, "an_atom_beside_it_bonds_to_one_beside_its_copy_in_the_next_cell": true, "largest_move_of_another_atom_A": 0.8}, "partition_energy_eV": {"inside C49-TiSi₂ less inside Si₀.₅Ge₀.₅": {"r2SCAN": null, "HSE06": null}}, "barriers_eV": {"r2SCAN": {"clean": {"for electrons": 0.39, "for holes": 0.2}}, "HSE06": {"clean": {"for electrons": 0.53, "for holes": 0.4}}}, "at_a_lower_density_in_r2SCAN": {"dopant_density_in_1e14_per_cm2": 0.81, "segregation_energy_eV": {"from the interior of Si₀.₅Ge₀.₅": -2.5, "from the interior of C49-TiSi₂": -2.58}, "electron_barrier_shift_eV": 0.02, "neighbours_at_the_interface": "1 Si at 2.61 Å, 1 Ge at 2.72 Å and 4 Ti at 2.89 to 2.90 Å"}, "sites": [{"relaxed_in": "r2SCAN", "place": "the interior of Si₀.₅Ge₀.₅", "sort": "in place of Si", "height_over_the_boundary_A": -16.1, "neighbours": "1 Si at 2.52 Å and 1 Ge at 2.61 Å", "replaces_atom": 44, "an_atom_beside_it_bonds_to_one_beside_its_copy_in_the_next_cell": true, "largest_move_of_another_atom_A": 0.9, "counts_as_the_interface": false, "energy_eV": {"r2SCAN": 2.75, "HSE06": 2.76}, "raises_the_upper_ends_levels_against_the_lowers_by_eV": {"r2SCAN": -0.16}}, {"relaxed_in": "r2SCAN", "place": "the interior of Si₀.₅Ge₀.₅", "sort": "in place of Ge", "height_over_the_boundary_A": -14.7, "neighbours": "1 Si at 2.53 Å and 1 Ge at 2.62 Å", "replaces_atom": 49, "an_atom_beside_it_bonds_to_one_beside_its_copy_in_the_next_cell": true, "largest_move_of_another_atom_A": 0.8, "counts_as_the_interface": false, "energy_eV": {"r2SCAN": 2.78}, "raises_the_upper_ends_levels_against_the_lowers_by_eV": {"r2SCAN": 0.27}}, {"relaxed_in": "r2SCAN", "place": "the sixth atomic layer of Si₀.₅Ge₀.₅", "sort": "in place of Si", "height_over_the_boundary_A": -7.8, "neighbours": "1 Si at 2.53 Å and 1 Ge at 2.61 Å", "replaces_atom": 85, "an_atom_beside_it_bonds_to_one_beside_its_copy_in_the_next_cell": true, "largest_move_of_another_atom_A": 0.9, "counts_as_the_interface": false, "energy_eV": {"r2SCAN": 2.73}, "raises_the_upper_ends_levels_against_the_lowers_by_eV": {"r2SCAN": -0.11}}, {"relaxed_in": "r2SCAN", "place": "the third atomic layer of Si₀.₅Ge₀.₅", "sort": "in place of Si", "height_over_the_boundary_A": -3.8, "neighbours": "2 Si at 2.56 to 2.59 Å and 1 Ge at 2.67 Å", "replaces_atom": 79, "largest_move_of_another_atom_A": 1.3, "counts_as_the_interface": true, "energy_eV": {"r2SCAN": 1.74, "HSE06": 1.68}, "electron_barrier_shift_eV": {"r2SCAN": -0.42, "HSE06": -0.53}}, {"relaxed_in": "r2SCAN", "place": "the first atomic layer of Si₀.₅Ge₀.₅", "sort": "in place of Si", "height_over_the_boundary_A": -1.1, "neighbours": "1 Si at 2.56 Å, 1 Ge at 2.66 Å and 1 Ti at 2.89 Å", "replaces_atom": 83, "counts_as_the_interface": true, "energy_eV": {"r2SCAN": 0.99}, "electron_barrier_shift_eV": {"r2SCAN": -0.18}}, {"relaxed_in": "r2SCAN", "place": "the first atomic layer of C49-TiSi₂", "sort": "in place of Si", "height_over_the_boundary_A": 0.3, "neighbours": "4 Ti at 2.82 to 2.86 Å", "replaces_atom": 118, "an_atom_beside_it_bonds_to_one_beside_its_copy_in_the_next_cell": true, "largest_move_of_another_atom_A": 0.8, "counts_as_the_interface": true, "energy_eV": {"r2SCAN": 0.0, "HSE06": 0.0}, "electron_barrier_shift_eV": {"r2SCAN": null, "HSE06": null}}, {"relaxed_in": "r2SCAN", "place": "the first atomic layer of C49-TiSi₂", "sort": "in place of Si", "height_over_the_boundary_A": 0.5, "neighbours": "4 Ti at 2.72 to 2.88 Å and 1 Si at 2.72 Å", "replaces_atom": 106, "moved_off_that_site_A": 0.5, "counts_as_the_interface": true, "energy_eV": {"r2SCAN": 0.5}, "electron_barrier_shift_eV": {"r2SCAN": 0.13}}, {"relaxed_in": "r2SCAN", "place": "the first atomic layer of C49-TiSi₂", "sort": "in place of Si", "height_over_the_boundary_A": 0.5, "neighbours": "4 Ti at 2.73 to 2.87 Å and 1 Ge at 2.78 Å", "replaces_atom": 112, "moved_off_that_site_A": 0.5, "counts_as_the_interface": true, "energy_eV": {"r2SCAN": 0.49}, "electron_barrier_shift_eV": {"r2SCAN": 0.07}}, {"relaxed_in": "r2SCAN", "place": "the first atomic layer of C49-TiSi₂", "sort": "in place of Si", "height_over_the_boundary_A": 0.5, "neighbours": "1 Si at 2.54 Å and 4 Ti at 2.75 to 2.86 Å", "replaces_atom": 100, "moved_off_that_site_A": 0.5, "counts_as_the_interface": true, "energy_eV": {"r2SCAN": 0.44}, "electron_barrier_shift_eV": {"r2SCAN": 0.01}}, {"relaxed_in": "r2SCAN", "place": "the interior of C49-TiSi₂", "sort": "in place of Si", "height_over_the_boundary_A": 10.4, "neighbours": "4 Si at 2.65 Å and 4 Ti at 2.70 to 2.71 Å", "replaces_atom": 148, "counts_as_the_interface": false, "energy_eV": {"r2SCAN": 3.2, "HSE06": 3.2}}, {"relaxed_in": "r2SCAN", "place": "the interior of C49-TiSi₂", "sort": "in place of Si", "height_over_the_boundary_A": 10.4, "neighbours": "4 Si at 2.65 Å and 4 Ti at 2.70 to 2.71 Å", "replaces_atom": 147, "counts_as_the_interface": false, "energy_eV": {"r2SCAN": 3.23}}], "change_in_an_electrons_potential_energy": {"about": "In r²SCAN, with the dopant on that lowest site: the median over the other atoms in slices of 4 Å, against the deep atoms of Si₀.₅Ge₀.₅.", "height_over_the_boundary_A": [-29, -26, -22, -18, -13, -10, -6, -2, 3, 7, 10, 14, 17], "eV": [0.0, 0.0, 0.0, 0.0, 0.0, 0.0, 0.01, 0.03, -0.12, -0.13, -0.13, -0.14, -0.14]}, "why_null": ["For r²SCAN's segregation energy from C49-TiSi₂, HSE06's segregation energy from C49-TiSi₂, r²SCAN's shift, HSE06's shift, r²SCAN's partition energy, HSE06's partition energy and a shift in sites: a site's form may exist only in a dense sheet, and no wider cell bore it out."], "structures": {"about": "Cartesian positions in Å, both relaxed in r²SCAN. The doped one has the lowest site at the interface, and began from PET-MAD's relaxed structure. Atoms count from 1.", "cell": [[5.5488, 5.5488, 0.0], [-5.5488, 5.5488, 0.0], [0.0, 0.0, 61.5649]], "boundary_z": 37.86, "held_atoms": [1, 2, 3, 5, 17, 18, 19, 21, 33, 34, 35, 36, 37, 38, 39, 40, 141, 143, 144, 149, 151, 152, 157, 159, 160, 165, 167, 168, 173, 175, 176], "clean": ["Si -1.582 3.877 7.877", "Ge 1.146 6.705 7.832", "Si -0.002 8.294 9.186", "Si -1.340 6.912 10.558", "Ge -2.709 5.556 9.133", "Ge -4.159 4.162 10.533", "Si -0.030 11.051 11.935", "Si -1.361 9.669 13.323", "Ge -2.748 8.291 11.929", "Ge 1.350 1.354 13.316", "Si -0.029 2.739 14.712", "Si 4.187 6.904 16.099", "Ge 2.804 5.519 14.704", "Ge 1.355 4.133 16.095", "Si -0.030 5.520 17.485", "Ge -2.745 2.747 17.486", "Si -1.583 9.426 7.876", "Ge 1.146 1.156 7.832", "Si -0.001 2.745 9.186", "Si -1.340 1.363 10.557", "Ge 2.839 5.557 9.132", "Ge 1.390 4.162 10.533", "Si -0.029 5.502 11.935", "Si -1.361 4.120 13.323", "Ge 2.800 8.291 11.928", "Ge 1.351 6.903 13.316", "Si -0.029 8.288 14.711", "Si -1.362 6.904 16.097", "Ge -2.745 5.518 14.704", "Ge 1.355 9.681 16.096", "Si -0.030 11.068 17.487", "Ge -2.745 8.295 17.484", "H -2.648 2.873 7.648", "H -1.130 4.266 6.517", "H 0.110 5.599 7.601", "H 1.552 7.171 6.435", "H -2.649 8.422 7.647", "H -1.129 9.815 6.517", "H -5.438 5.599 7.603", "H 1.552 1.621 6.434", "Si -1.361 4.136 18.875", "Ge 1.353 6.910 18.874", "Si -0.031 8.298 20.265", "Si -1.362 6.913 21.655", "Ge -2.745 5.525 20.263", "Ge 1.354 9.689 21.651", "Si 5.518 5.531 23.037", "Si -1.360 9.697 24.429", "Ge -2.746 8.302 23.046", "Ge 1.349 1.367 24.432", "Si -0.033 2.757 25.822", "Si -1.364 1.373 27.217", "Ge 2.805 5.535 25.821", "Ge 1.354 4.148 27.205", "Si -0.034 5.550 28.578", "Ge -2.742 2.758 28.618", "Si -1.362 9.683 18.875", "Ge 1.354 1.362 18.874", "Si -0.029 2.751 20.263", "Si -1.362 1.365 21.648", "Ge 2.802 5.523 20.263", "Ge 1.354 4.139 21.656", "Si -0.031 5.529 23.046", "Si -1.365 4.140 24.431", "Ge -2.745 2.753 23.038", "Ge 1.356 6.920 24.431", "Si -0.026 8.314 25.817", "Si -1.363 6.923 27.187", "Ge -2.753 5.525 25.819", "Ge 1.352 9.695 27.227", "Si 5.511 5.539 28.615", "Ge -2.743 8.301 28.581", "Si -1.349 4.174 29.978", "Ge 1.338 6.918 29.994", "Si -0.038 8.316 31.386", "Si -1.367 6.929 32.778", "Ge -2.742 5.541 31.379", "Ge 1.355 9.706 32.771", "Si -0.046 0.081 34.066", "Si 4.239 4.278 35.501", "Ge -2.695 8.297 34.242", "Ge 1.319 1.363 35.595", "Si 0.000 2.793 37.016", "Ge 2.780 5.544 36.977", "Si -1.378 9.682 29.986", "Ge 1.362 1.386 29.989", "Si -0.005 2.806 31.364", "Si -1.366 1.388 32.647", "Ge 2.767 5.500 31.374", "Ge 1.348 4.147 32.866", "Si -0.097 5.554 34.225", "Si -1.397 4.051 35.541", "Ge 2.817 8.243 34.088", "Ge 1.342 6.957 35.579", "Si 0.414 8.819 36.805", "Ge -3.251 5.007 36.818", "Ti 1.372 9.676 39.329", "Ti -0.823 8.578 43.480", "Si 1.387 9.680 44.101", "Si -0.865 8.562 38.808", "Si 0.834 8.005 41.447", "Si -0.272 10.240 41.442", "Ti -3.046 7.458 39.523", "Ti 0.282 0.792 43.486", "Si -3.049 7.454 44.080", "Si 0.173 0.846 38.847", "Si -3.610 5.803 41.442", "Si 0.833 2.465 41.477", "Ti -0.785 3.019 39.524", "Ti 2.491 7.469 43.488", "Si -0.835 3.016 44.086", "Si 2.590 7.430 38.870", "Si 4.160 6.902 41.475", "Si -2.504 3.566 41.447", "Ti 3.556 5.240 39.526", "Ti 1.388 4.129 43.513", "Si 3.609 5.245 44.085", "Si 1.386 4.123 38.400", "Si 3.037 3.569 41.476", "Si 1.943 5.793 41.482", "Ti 0.274 6.353 39.535", "Ti -1.952 5.231 43.478", "Si 0.273 6.354 44.080", "Si -1.919 5.229 38.910", "Si -0.261 4.691 41.480", "Si -1.388 6.906 41.473", "Ti -3.608 5.793 46.298", "Si -0.280 10.235 45.687", "Ti 3.052 3.575 46.294", "Si 0.834 2.462 45.677", "Ti -0.277 4.685 46.294", "Si -2.495 3.575 45.687", "Ti 4.161 6.905 46.295", "Si 1.940 5.799 45.677", "Ti 0.832 8.016 46.297", "Si -1.388 6.904 45.679", "Ti -0.278 10.235 50.282", "Si -3.607 5.796 50.946", "Si 1.387 9.679 48.298", "Si 0.278 0.801 48.299", "Ti -3.052 7.461 53.073", "Si 0.277 0.802 52.583", "Si -3.607 5.796 55.065", "Si 0.832 2.467 55.065", "Ti 0.832 2.466 50.280", "Si 3.051 3.576 50.946", "Si -3.052 7.460 48.296", "Si 1.387 4.131 48.296", "Ti 3.606 5.241 53.073", "Si 1.387 4.131 52.585", "Si 3.051 3.577 55.065", "Si 1.942 5.796 55.065", "Ti -2.498 3.576 50.282", "Si -0.278 4.686 50.946", "Si -0.832 3.021 48.296", "Si -1.941 5.240 48.298", "Ti 0.277 6.351 53.073", "Si -1.943 5.241 52.583", "Si -0.278 4.686 55.065", "Si -1.388 6.906 55.065", "Ti 1.942 5.795 50.280", "Si 4.161 6.905 50.946", "Si 3.606 5.241 48.296", "Si 2.496 7.460 48.298", "Ti -0.833 3.022 53.073", "Si 2.496 7.461 52.583", "Si 4.161 6.906 55.065", "Si -2.498 3.576 55.065", "Ti -1.388 6.905 50.281", "Si 0.832 8.015 50.946", "Si 0.277 6.350 48.295", "Si -0.834 8.570 48.298", "Ti 1.387 9.680 53.073", "Si -0.833 8.570 52.583", "Si 0.832 8.016 55.065", "Si -0.278 10.235 55.065"], "doped": ["Si -1.582 3.877 7.818", "Ge 1.146 6.705 7.772", "Si -0.002 8.294 9.127", "Si -1.343 6.914 10.499", "Ge -2.709 5.556 9.074", "Ge -4.162 4.165 10.473", "Si -0.033 11.055 11.875", "Si -1.367 9.675 13.263", "Ge -2.752 8.294 11.869", "Ge 1.345 1.360 13.256", "Si -0.036 2.746 14.652", "Si 4.179 6.912 16.039", "Ge 2.799 5.525 14.644", "Ge 1.347 4.141 16.034", "Si -0.038 5.529 17.424", "Ge -2.754 2.756 17.426", "Si -1.583 9.426 7.817", "Ge 1.146 1.156 7.773", "Si -0.001 2.745 9.127", "Si -1.343 1.365 10.498", "Ge 2.839 5.557 9.073", "Ge 1.387 4.165 10.473", "Si -0.033 5.506 11.876", "Si -1.367 4.126 13.263", "Ge 2.797 8.294 11.869", "Ge 1.346 6.909 13.256", "Si -0.035 8.295 14.652", "Si -1.370 6.912 16.037", "Ge -2.751 5.525 14.644", "Ge 1.347 9.690 16.036", "Si -0.038 11.077 17.427", "Ge -2.754 8.305 17.423", "H -2.648 2.873 7.588", "H -1.130 4.266 6.457", "H 0.110 5.599 7.542", "H 1.552 7.171 6.375", "H -2.649 8.422 7.587", "H -1.129 9.815 6.457", "H -5.438 5.599 7.543", "H 1.552 1.621 6.375", "Si -1.371 4.147 18.814", "Ge 1.342 6.921 18.814", "Si -0.043 8.310 20.204", "Si -1.376 6.928 21.597", "Ge -2.756 5.539 20.202", "Ge 1.340 9.703 21.587", "Si 5.504 5.545 22.973", "Si -1.373 9.716 24.368", "Ge -2.761 8.318 22.988", "Ge 1.331 1.382 24.371", "Si -0.055 2.771 25.759", "Si -1.382 1.393 27.167", "Ge 2.793 5.558 25.758", "Ge 1.334 4.169 27.127", "Si -0.048 5.566 28.504", "Ge -2.764 2.782 28.569", "Si -1.373 9.693 18.814", "Ge 1.344 1.374 18.813", "Si -0.040 2.764 20.203", "Si -1.376 1.379 21.586", "Ge 2.790 5.535 20.202", "Ge 1.340 4.154 21.596", "Si -0.045 5.544 22.987", "Si -1.384 4.154 24.368", "Ge -2.760 2.769 22.973", "Ge 1.342 6.940 24.369", "Si -0.040 8.333 25.756", "Si -1.382 6.942 27.121", "Ge -2.772 5.541 25.757", "Ge 1.334 9.714 27.170", "Si 5.495 5.556 28.565", "Ge -2.769 8.326 28.502", "Si -1.355 4.201 29.916", "Ge 1.309 6.929 29.933", "Si -0.089 8.320 31.315", "Si -1.387 6.958 32.782", "Ge -2.731 5.590 31.311", "Ge 1.328 9.736 32.615", "Si -0.027 0.079 33.950", "Si 4.290 4.298 35.418", "Ge -2.747 8.338 34.242", "Ge 1.225 1.396 35.541", "Si -0.607 2.370 36.832", "Ge 3.361 6.076 36.775", "Si -1.414 9.697 29.919", "Ge 1.352 1.417 29.925", "Si -0.021 2.826 31.306", "Si -1.389 1.411 32.586", "Ge 2.743 5.519 31.316", "Ge 1.326 4.168 32.814", "Si -0.091 5.563 34.214", "Si -1.497 4.072 35.441", "Ge 2.745 8.298 33.955", "Ge 1.398 6.965 35.519", "Si 0.425 8.814 36.747", "Ge -3.297 5.049 36.769", "Ti 1.380 9.671 39.343", "Ti -0.822 8.574 43.485", "Si 1.389 9.676 44.106", "Si -0.829 8.550 38.763", "Si 0.837 7.999 41.453", "Si -0.267 10.235 41.445", "Ti -3.031 7.467 39.525", "Ti 0.287 0.790 43.483", "Si -3.047 7.451 44.081", "Si 0.219 0.831 38.945", "Si -3.605 5.799 41.450", "Si 0.835 2.465 41.482", "Ti -0.803 3.017 39.518", "Ti 2.490 7.464 43.486", "Si -0.833 3.012 44.086", "Si 2.556 7.420 38.914", "Si 4.165 6.899 41.471", "Si -2.502 3.562 41.448", "Ti 3.586 5.237 39.522", "Ti 1.390 4.126 43.514", "Si 3.612 5.243 44.085", "Te 1.381 4.119 38.117", "Si 3.046 3.571 41.471", "Si 1.949 5.785 41.480", "Ti 0.266 6.338 39.529", "Ti -1.947 5.227 43.484", "Si 0.276 6.351 44.082", "Si -1.945 5.238 38.858", "Si -0.264 4.683 41.476", "Si -1.385 6.901 41.484", "Ti -3.606 5.791 46.298", "Si -0.279 10.232 45.689", "Ti 3.052 3.573 46.296", "Si 0.835 2.459 45.678", "Ti -0.274 4.683 46.296", "Si -2.492 3.573 45.689", "Ti 4.163 6.903 46.296", "Si 1.943 5.797 45.678", "Ti 0.834 8.014 46.299", "Si -1.386 6.902 45.680", "Ti -0.277 10.234 50.282", "Si -3.607 5.795 50.947", "Si 1.388 9.678 48.298", "Si 0.279 0.799 48.300", "Ti -3.052 7.461 53.073", "Si 0.277 0.802 52.585", "Si -3.607 5.796 55.065", "Si 0.832 2.467 55.065", "Ti 0.833 2.465 50.281", "Si 3.051 3.575 50.947", "Si -3.051 7.458 48.297", "Si 1.388 4.129 48.297", "Ti 3.606 5.241 53.073", "Si 1.387 4.131 52.585", "Si 3.051 3.577 55.065", "Si 1.942 5.796 55.065", "Ti -2.497 3.575 50.281", "Si -0.277 4.685 50.947", "Si -0.831 3.019 48.296", "Si -1.940 5.239 48.299", "Ti 0.277 6.351 53.073", "Si -1.942 5.241 52.585", "Si -0.278 4.686 55.065", "Si -1.388 6.906 55.065", "Ti 1.943 5.794 50.281", "Si 4.162 6.905 50.947", "Si 3.608 5.239 48.296", "Si 2.498 7.459 48.299", "Ti -0.833 3.022 53.073", "Si 2.497 7.460 52.584", "Si 4.161 6.906 55.065", "Si -2.498 3.576 55.065", "Ti -1.387 6.904 50.281", "Si 0.832 8.014 50.946", "Si 0.278 6.349 48.296", "Si -0.833 8.568 48.299", "Ti 1.387 9.680 53.073", "Si -0.832 8.571 52.584", "Si 0.832 8.016 55.065", "Si -0.278 10.235 55.065"]}, "notes_on_the_results": {"warnings": ["On some of the other sites r²SCAN's Fermi level reaches a band edge, which limits their shifts.", "On one or more of the main sites, an atom beside Te bonds to one beside its copy in the next cell. A lone dopant may not be able to take that form, so any values at the lower density are the better guide.", "In r²SCAN the segregation energy from Si₀.₅Ge₀.₅ changes by +0.25 eV at the lower density, so the main value isn't a lone dopant's."]}, "run_times": ["r²SCAN relaxation in our DFT code, 39 runs (176 atoms): 302 to 1,289 s each on 16 vCPUs (AMD EPYC, Intel Xeon).", "search of the dopant's sites with the learned potential PET-MAD (176 atoms): 967 s on 16 vCPUs (AMD EPYC).", "r²SCAN single point in our DFT code, 28 runs (2 to 176 atoms): 5 to 606 s each on 16 vCPUs (AMD EPYC).", "HSE06 single point in our DFT code, 5 runs (176 atoms): 389 to 488 s each on 60 vCPUs (AMD EPYC, Intel Xeon).", "HSE06 single point in our DFT code, 5 runs (176 atoms): 143 to 248 s each on 32 vCPUs (AMD EPYC).", "r²SCAN relaxation in our DFT code, 6 runs (352 atoms): 294 to 723 s each on 32 vCPUs (AMD EPYC).", "r²SCAN single point in our DFT code, 5 runs (352 atoms): 255 to 746 s each on 32 vCPUs (AMD EPYC).", "r²SCAN band edges of a bulk crystal in our DFT code, 2 runs (4 atoms): 8 to 9 s each on 16 vCPUs (AMD EPYC).", "HSE06 band edges of a bulk crystal in our DFT code (4 atoms): 20 s on 16 vCPUs (AMD EPYC)."]}